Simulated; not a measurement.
{"formula": "Cs2Rb2TeSe", "space_group": "P4mm", "property": "Bader charges", "method": {"name": "r²SCAN+rVV10, with Bader's analysis of the density", "program": "our DFT code", "known_error": "In our tests on over 100 crystals, our DFT code's and VASP's mean charges of an element differed by 0.01 e in the median, and by about 0.3 e at most, in perchlorates, where our DFT code's match a calculation with all the electrons."}, "notes": ["A Bader charge is not an oxidation state: in a salt it's usually smaller, and in an alloy it also counts how the atoms share the space.", "Our own script averages the atoms' charges, and gives any maximum of the density on a bond between two like atoms of a non-metal or metalloid to those atoms.", "The values leave out spin–orbit coupling.", "The remaining notes are on the crystal's structure and ground state.", "The gap in r²SCAN+rVV10 is typically 20 to 30% too narrow, by our tests.", "With spin–orbit coupling a gap in r²SCAN+rVV10 is usually too narrow, so it needn't be nearer the real one than the gap without."], "structure": {"cell": {"a": 5.93, "c": 8.464}, "sites": [["Cs", "2c", 0.5, 0, 0], ["Rb", "2c", 0.5, 0, 0.4738], ["Te", "1a", 0, 0, 0.7222], ["Se", "1b", 0.5, 0.5, 0.2498]], "relaxed_in": "r²SCAN+rVV10", "starting_structure": "a calculated one from the Open Quantum Materials Database"}, "values": {"mean_charges_e": {"Cs": 0.73, "Rb": 0.76, "Te": -1.48, "Se": -1.51}, "mean_basin_volumes_Å3": {"Cs": 42.1, "Rb": 32.6, "Te": 66.1, "Se": 54.0}}, "ground_state": {"method": "r²SCAN+rVV10", "program": "our DFT code", "energy_above_hull_meV_per_atom": 42, "magnetic_order": "none"}, "notes_on_the_results": {"notes": ["The basins leave out 9% of the cell, where the density is under 0.001 electrons per bohr³."]}, "run_times": {"this_property": ["Our DFT code, r²SCAN+rVV10 single point with Bader charges (6 atoms, 150 k-points): 23 s on 4 vCPUs (Intel Xeon)."]}}